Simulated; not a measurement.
{"formula": "Bi2S3", "space_group": "Pnma", "property": "the gap, split-off energies, and Rashba and valley splittings of an insulator", "method": {"name": "a study of the band edges with spin–orbit coupling, starting from the crystal as relaxed in r²SCAN+rVV10", "program": "dft", "settings": {"functional": "r2SCAN"}, "run_in": "r²SCAN with spin–orbit coupling", "as_run": ["The DFT code calculated the crystal again in r²SCAN with spin–orbit coupling, self-consistently and with no atom moved."], "in_general": "The DFT code finds the band edges self-consistently with spin–orbit coupling, on the ground state's structure. A Rashba or other linear coefficient is half the slope at which the spins' branches part, from where time reversal joins them. In r²SCAN, split-off energies lie typically 5% under the measurements in Carrier and Wei (arXiv:cond-mat/0403409). One giant Rashba splitting matches Sakano's photoemission (arXiv:1205.3005). The gaps are too narrow. The DFT code gives the levels and spins. Our own scripts take their differences and slopes, and take the crystal field out of a split-off energy by Hopfield's model."}, "notes": ["The DFT code calculated the crystal again in r²SCAN with spin–orbit coupling, self-consistently and with no atom moved.", "The crystal has an inversion, which with time reversal keeps every level twofold, so no band's spins are split."], "values": {"band_gap_with_spin–orbit_coupling_in_r²SCAN_in_eV": 1.14, "split-off_energy_of_the_valence_edge_in_r²SCAN_in_eV": null, "spin_splitting_at_the_valence_edge_in_r²SCAN_in_meV": 0, "linear_coefficient_of_the_valence_edge's_spin_splitting_in_r²SCAN_in_eV_Å": 0, "share_of_Rashba's_pattern_in_the_valence_edge's_spins_in_r²SCAN_in_%": 0, "share_of_the_valence_edge's_spins_on_one_axis_in_r²SCAN_in_%": null, "overall_share_of_the_valence_edge's_spins_on_one_axis_in_r²SCAN_in_%": null, "split-off_energy_of_the_conduction_edge_in_r²SCAN_in_eV": null, "spin_splitting_at_the_conduction_edge_in_r²SCAN_in_meV": 0, "linear_coefficient_of_the_conduction_edge's_spin_splitting_in_r²SCAN_in_eV_Å": 0, "share_of_Rashba's_pattern_in_the_conduction_edge's_spins_in_r²SCAN_in_%": 0, "share_of_the_conduction_edge's_spins_on_one_axis_in_r²SCAN_in_%": null, "overall_share_of_the_conduction_edge's_spins_on_one_axis_in_r²SCAN_in_%": null, "valley_splitting_of_the_valence_edge_in_r²SCAN_in_meV": 0}, "structure": {"cell": {"a": 11.361, "b": 3.987, "c": 11.076}, "sites": [["Bi", "4c", 0.0132, 0.25, 0.1742], ["Bi", "4c", 0.3393, 0.25, 0.9672], ["S", "4c", 0.0491, 0.25, 0.6286], ["S", "4c", 0.2141, 0.25, 0.3067], ["S", "4c", 0.3784, 0.25, 0.5573]], "relaxed_in": "r²SCAN+rVV10", "starting_structure": "a measured one from the Crystallography Open Database"}, "notes_on_the_results": {"notes": ["Band gap with the coupling: 1.14 eV, indirect, from a point near k = (0.33, 0, 0) to a point near k = (0, 0, 0.15), against 1.63 eV without it. At the conduction edge's k-point the direct gap is only 38 meV wider. Here k is in the reciprocal axes of the conventional cell.", "Without the coupling, neither edge is a threefold level that lies clear of the other bands, so no split-off energy is given."]}, "run_times": {"this_calculation": ["r²SCAN single point, 2 runs (20 atoms): 10 s (20 k-points) and 29 s (90 k-points) on 4 vCPUs (Intel Xeon).", "r²SCAN single point with band energies, 3 runs (20 atoms, 20 k-points): from 11 s (bands at 22 k-points) to 16 s (bands at 44 k-points) on 16 vCPUs (Intel Xeon), summing to 42 s.", "r²SCAN single point with band energies, 2 runs (20 atoms, 20 k-points, bands at 10 k-points): 28 to 31 s each on 4 vCPUs (Intel Xeon).", "r²SCAN+SOC single point with band energies (20 atoms, 20 k-points, with a search for the band edges over many further k-points): 25 min on 16 vCPUs (Intel Xeon).", "Together these used 7.1 vCPU-hours."]}}